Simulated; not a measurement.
{"formula": "Sr4CoRuO8", "space_group": "Cmmm", "property": "effective masses", "method": {"name": "r²SCAN+U without spin–orbit coupling or phonons, as the bare bands' conductivity masses, averaged over each edge's carriers at 300 K", "program": "The DFT code and BoltzTraP2 26.3.1"}, "notes": ["A carrier's mass is the harmonic mean over directions.", "The distance to the next band is the least at one k-point, among the states within 0.1 eV of the edge.", "The moments are held in their order, which a real crystal may have lost at 300 K. Another order, even of nearly the same energy, can halve or double a heavy mass.", "Values are capped at 50 mₑ. A heavier mass is only rough, and the interpolation's noise can make it far too light.", "These masses can depend strongly on the U, and with the same U two codes differed by a quarter in one of our tests. Real carriers in such a crystal may hop as small polarons, which are left out.", "The remaining notes are on the crystal's structure and ground state.", "r²SCAN+U can choose the wrong magnetic order, or give one to a crystal that really has none."], "caution": "Some of these results are doubtful; see the notes after them.", "values": {"electron_mass_mₑ": 9.4, "electron_masses_by_direction_mₑ": {"along a": 6.1, "along c": 6.4, "along b": "over 50"}, "electron_density_of_states_mass_mₑ": 24, "effective_density_of_conduction_states_at_300_K_per_cm3": 3e+21, "distance_to_the_next_conduction_band_of_its_spin_eV": 0.0, "hole_mass_mₑ": 2.5, "hole_masses_by_direction_mₑ": {"along c": 1.6, "along a": 1.7, "along b": "over 50"}, "hole_density_of_states_mass_mₑ": 3.0, "effective_density_of_valence_states_at_300_K_per_cm3": 1.3e+20, "distance_to_the_next_valence_band_of_its_spin_eV": 0.23}, "structure": {"cell": {"a": 5.569, "b": 12.38, "c": 5.567}, "sites": [["Sr", "4i", 0, 0.357, 0], ["Sr", "4j", 0, 0.1415, 0.5], ["Co", "2a", 0, 0, 0], ["Ru", "2c", 0.5, 0, 0.5], ["O", "4i", 0, 0.1567, 0], ["O", "4j", 0, 0.3391, 0.5], ["O", "8o", 0.2553, 0, 0.2553]], "relaxed_in": "r²SCAN+U (U = 2.3 eV on Co)", "starting_structure": "a guess, made by putting other elements into another crystal's structure, and relaxing or resizing it with learned potentials"}, "ground_state": {"method": "r²SCAN+U", "program": "dft", "energy_above_hull_meV_per_atom": 0, "magnetic_order": "antiferromagnetic", "kind_of_order_is_decided_in_this_method": false}, "notes_on_the_results": {"notes": ["Electrons: 6.13 mₑ along a, 6.37 along c and 1700 along b, with a harmonic mean of 9.36. Their density-of-states mass, with all bands and valleys, is 24.3 mₑ. At the edge's own wavevector, the next band of its spin lies 0.01 eV higher. Among the states within 0.1 eV of the edge, that vertical distance falls to zero.", "Holes: 1.65 mₑ along c, 1.68 along a and 600 along b, with a harmonic mean of 2.50. Their density-of-states mass, with all bands and valleys, is 2.97 mₑ. At the edge's own wavevector, the next band of its spin lies 0.35 eV lower. Among the states within 0.1 eV of the edge, that vertical distance falls to about 0.23 eV.", "The gap of these bands, 1.23 eV, is well under HSE06's, 2.57, but HSE06 can overstate the gaps of such compounds, so either may be the nearer.", "The magnetic cell is twice as large as the crystal's primitive cell. That folds the bands, so the next band can be the same one, brought from another wavevector.", "The remaining notes are on the crystal's structure and ground state.", "The crystal has moments on Ru, which has no U, and in our tests on such compounds the gap in r²SCAN+U was typically a third of HSE06's.", "The ground state leaves out spin–orbit coupling, which is strong on Ru, and can change or remove the moments, and with them the order and any gap."], "on_the_method": {"known_error": "We have no test on magnets or on bands as narrow as its electrons', whose masses depend strongly on the functional and the U, and whose real carriers often hop as small polarons."}}, "run_times": {"this_property": ["r²SCAN+U single point with band energies, 7 runs (28 atoms, 100 k-points, spin-polarised): from 14 s (bands at 1 k-point) to 2.4 min (bands at 320 k-points) on 16 vCPUs (AMD EPYC), summing to 6.8 min.", "BoltzTraP2, band interpolation and Boltzmann transport (28 atoms, 18 bands, 480 irreducible k-points): 17 s on 4 vCPUs (AMD EPYC).", "Together these used 1.8 vCPU-hours."]}}